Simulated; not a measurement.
{"formula": "Y6Pd2S", "space_group": "P2_1/c", "property": "orbital make-up of the electronic states", "method": {"name": "r²SCAN, with Löwdin's projections of the states", "program": "our DFT code", "known_error": "In our tests on 61 crystals, our DFT code and VASP agreed within 0.05 eV on a centre and 1 point on a share nine times in ten, but another choice of orbitals often changes a share by 10 to 60% of itself, and typically moves a centre by 0.1 eV, or by 0.3 for an early metal's d and 0.7 for a metal's p."}, "notes": ["Our DFT code projects the states on free atoms' orbitals, made orthogonal by Löwdin's method, and our own script averages over energy, so counts and shares are approximate.", "A shell's centre is the mean energy of the middle 80% of its filled states, over all its element's atoms, and its marks are the means around their 10% and 90% points. Its count includes its share of the bonds, so a formally empty shell has one too.", "Energies are from the Fermi level, and states are counted down to −12 eV, or −17 for Y 4d and S 3p. A shell may have gaps between its marks, so its centre is a mean and needn't be a level. Weight in a distant band can pull a mark far out, and the centre too.", "Densities of states are of both spins, and are converged to about 5%, except beside narrow peaks and in dips. Those at the Fermi level are averaged over about 0.1 eV, so beside a steep edge they take in its tail.", "The rest of the states lies in shells that aren't named, such as most elements' outer s, or in no orbital, as between the atoms. Most metals' empty p shells aren't projected on, so their neighbours' counts and shares take in part of that weight.", "The d shell of Y is wide enough to take in part of the neighbours' states, so its weight in the filled states and at the Fermi level can be too high."], "caution": "The crystal's structure or ground state is in some doubt; see the notes after the results.", "structure": {"cell": {"a": 6.552, "b": 7.236, "c": 11.783, "beta": 121.25}, "sites": [["Y", "4e", 0.1049, 0.0418, 0.2544], ["Y", "4e", 0.2423, 0.6702, 0.0686], ["Y", "4e", 0.4047, 0.1869, 0.0689], ["Pd", "4e", 0.3187, 0.1128, 0.7618], ["S", "2a", 0, 0, 0]], "relaxed_in": "r²SCAN", "starting_structure": "a calculated one from the Alexandria database"}, "values": {"filled_shells": {"Y 4d": {"electrons_per_atom": 2.0, "centre_eV": -1.59, "lower_mark_eV": -4.6, "upper_mark_eV": -0.2}, "Pd 4d": {"electrons_per_atom": 9.2, "centre_eV": -3.45, "lower_mark_eV": -3.8, "upper_mark_eV": -3.1}, "S 3p": {"electrons_per_atom": 4.6, "centre_eV": -5.1, "lower_mark_eV": -5.4, "upper_mark_eV": -3.1}}, "states_at_the_fermi_level_per_eV_per_atom": 0.86, "mean_states_per_eV_per_atom_in_ranges_from_the_fermi_level": {"−1.5 to 0 eV": 0.74, "−0.3 to 0 eV": 0.94, "0 to 0.3 eV": 0.79, "0 to 1.5 eV": 0.91}, "shares_at_the_fermi_level_percent": {"Y 4d": 79, "Pd 4d": 4, "S 3p": 1, "the rest": 17}, "states_at_the_fermi_level_per_eV_per_atom_of_its_element": {"Y 4d": 1.02, "Pd 4d": 0.14, "S 3p": 0.045}}, "ground_state": {"method": "r²SCAN", "program": "our DFT code", "energy_above_hull_meV_per_atom": 27, "magnetic_order": "ferromagnetic", "kind_of_order_is_decided_in_this_method": false}, "notes_on_the_results": {"notes": ["Within 1.5 eV of the Fermi level the density of states, per eV and atom and averaged over about 0.1 eV, is highest (1.08) at +1.20 eV. Within 1.5 eV of the Fermi level it is lowest (0.43) at the lower end of that range.", "The remaining notes are on the crystal's structure and ground state.", "The magnetic order is undecided, since a rougher run with opposed spins, which are slight within the atomic spheres, ended near or below parallel spins and wasn't followed up. DFT often gives a metal weak moments that the real one lacks, so this one's may not be real."]}, "run_times": {"this_property": ["Our DFT code, r²SCAN single point with density of states (18 atoms, 120 k-points, 630-point k-mesh for the density of states, spin-polarised): 6.8 min on 16 vCPUs (Intel Xeon)."]}}